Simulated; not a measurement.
{"material": "amorphous Si₆₆La₂₉P₅ oxide", "family": "silicate glasses and oxynitrides", "design": {"base": "Si", "second": "P", "second_percent": 5, "third": "La", "third_percent": 29, "fourth": null, "fourth_percent": 0, "nitrogen": 0}, "nominal_atomic_percent": {"La": 10.07, "O": 65.28, "P": 1.74, "Si": 22.92}, "method": "One cell of this glass, which learned potentials quenched from the melt and DFT then relaxed. One cell's values scatter about the glass's. Springs kept the hot anions from pairing. So fast a quench leaves more disorder than a real glass has, and the composition may really crystallise or unmix. VASP then calculated the cells in r²SCAN+rVV10 at one k-point, without spin. A cell counts as relaxed if no force is over 0.15 eV/Å. A learned potential proposes how the ions follow a strain or a field, and directions in which it slides are pinned. That can leave one cell's modulus a fifth too high. The moduli are Voigt's averages, an upper bound. Neighbours are counted within 1.32 times the cation's usual distance to its three nearest anions, and their means are over the cations. The mean bond length averages each kind of bond's median. The formation energy is from the elements' crystals and molecules, whose runs had their own cutoff and k-meshes, with no correction. The electrons' responses are plain r²SCAN's. The spectrum is of independent electrons on a finer mesh, with the empty bands raised by HSE06's shift. Tauc's line is fitted where α is 30,000 to 200,000 per cm, and no gap is given where it ends well below the cells' lowest transitions. The index is at 633 nm, from ε∞ in a finite field, with that spectrum's dispersion.", "check_against_measurements": {"summary": "Against measurements on dense films and bulk glasses of oxides and oxynitrides, this method's mean error, and its root-mean-square error in a change, were: density 1% low and 5% (45 cases); Young's modulus 18% low and 21% (29 cases); index 1% high and 3% (34 cases); dielectric constant κ 3% low and 37% (76 cases); Tauc gap 13% low and 23% (31 cases, and 1 with no value). Over amorphous materials of all sorts, they were 1% high and 2% for 50 bond lengths, and 1% high and 13% for 53 coordination numbers. No formation energy or thermal conductivity was compared.", "properties": {"density": {"bar": "met", "least_change_taken_as_resolved": "12%"}, "Young's modulus": {"bar": "missed, with an error in a change of 21% (23% among films), against a bar of 11% and 64% for predicting no change", "least_change_taken_as_resolved": "26%"}, "refractive index": {"bar": "missed, with an error in a change of 4.1% among films, against a bar of 3.5% and 19% for predicting no change", "least_change_taken_as_resolved": "7%"}, "dielectric constant κ": {"bar": "missed, with an error in a change of 37% (45% among films), against a bar of 15% and 90% for predicting no change", "least_change_taken_as_resolved": "57%"}, "Tauc gap": {"bar": "missed, with an error in a change of 23%, against a bar of 9% and 39% for predicting no change", "least_change_taken_as_resolved": "26%"}, "mean bond length": {"bar": "missed, with an error in a change of 2.7% among films, against a bar of 2% and 22% for predicting no change", "least_change_taken_as_resolved": "4%"}, "mean coordination number": {"bar": "missed, with an error in a change of 13% (15% among films), against a bar of 10% and 69% for predicting no change", "least_change_taken_as_resolved": "17%"}}}, "atoms_in_the_cell": {"La": 10, "O": 66, "P": 2, "Si": 23}, "density_g_per_cm3": 3.584, "youngs_modulus_gpa": 61.169, "mean_coordination": 4.8, "mean_bond_length_angstrom": 1.971, "formation_energy_ev_per_atom": -3.184, "static_dielectric_constant": 8.123, "refractive_index": 1.657, "tauc_gap_ev": 6.541, "bulk_modulus_gpa": 42.655, "shear_modulus_gpa": 24.254, "electronic_dielectric_constant": 2.709, "hse06_gap_between_levels_at_gamma_ev": 6.312, "failures": [], "structure_from_the_learned_potential": {"cubic_cell_side_angstrom": 11.357, "positions_angstrom": {"La": [[1.415, 8.816, 2.528], [7.724, 5.012, 11.145], [0.88, 4.307, 1.064], [3.329, 7.274, 6.528], [6.635, 2.427, 8.466], [8.733, 1.806, 5.43], [2.193, 2.973, 5.854], [3.42, 4.114, 9.746], [11.044, 0.917, 2.337], [7.717, 6.142, 5.139]], "O": [[11.206, 6.199, 8.617], [0.857, 10.828, 6.446], [9.328, 7.888, 1.645], [0.37, 10.404, 0.638], [4.351, 1.964, 9.269], [1.014, 4.434, 10.197], [0.208, 10.424, 3.76], [7.703, 9.794, 1.995], [4.807, 8.145, 4.8], [3.405, 7.632, 1.899], [0.975, 10.648, 9.223], [4.917, 5.671, 2.213], [1.855, 4.49, 7.793], [5.012, 10.539, 0.345], [9.37, 10.563, 10.01], [6.177, 6.264, 6.986], [10.051, 1.752, 10.206], [5.832, 4.483, 9.239], [2.59, 0.593, 7.803], [4.284, 3.104, 2.581], [8.743, 0.576, 3.358], [5.969, 4.259, 4.135], [9.707, 5.786, 3.175], [0.453, 8.321, 10.161], [1.528, 7.294, 4.432], [5.142, 0.623, 7.221], [4.493, 3.393, 6.402], [6.381, 0.621, 2.063], [6.6, 6.766, 9.615], [10.837, 8.623, 7.622], [9.05, 7.769, 5.854], [6.002, 1.71, 5.024], [3.381, 1.198, 5.154], [0.536, 4.675, 4.194], [5.178, 10.562, 5.103], [2.491, 5.408, 2.684], [10.881, 3.522, 8.228], [2.811, 5.196, 5.259], [3.697, 0.662, 1.985], [8.543, 3.754, 9.448], [7.104, 9.317, 10.029], [11.032, 1.277, 4.936], [7.149, 3.563, 6.318], [7.272, 7.397, 3.276], [2.538, 9.158, 7.553], [6.929, 7.576, 0.663], [9.316, 7.921, 9.581], [6.68, 3.927, 1.513], [2.948, 9.72, 4.164], [2.852, 2.812, 0.379], [0.384, 6.74, 1.774], [7.44, 1.096, 10.121], [3.192, 5.605, 0.365], [9.82, 10.368, 5.766], [2.559, 9.59, 11.092], [5.018, 9.799, 2.798], [9.846, 5.454, 0.566], [4.741, 8.298, 10.524], [8.388, 9.561, 7.736], [4.091, 6.233, 8.539], [9.39, 3.981, 4.929], [8.976, 1.802, 7.751], [10.462, 3.29, 2.505], [1.688, 2.286, 2.565], [4.253, 10.603, 9.279], [8.902, 0.536, 0.888]], "P": [[3.531, 6.161, 1.728], [4.43, 9.488, 4.226]], "Si": [[0.985, 9.816, 10.623], [5.793, 3.322, 5.489], [10.845, 7.732, 8.997], [5.506, 4.148, 2.553], [3.136, 2.195, 1.843], [7.754, 8.183, 2.005], [4.812, 0.714, 5.596], [0.531, 4.715, 8.688], [9.657, 2.707, 8.906], [6.319, 8.037, 10.582], [1.78, 5.756, 4.174], [7.901, 0.036, 2.115], [4.087, 9.771, 10.639], [4.057, 0.619, 8.47], [5.679, 5.941, 8.466], [1.723, 10.518, 7.76], [8.55, 9.358, 9.325], [5.025, 11.128, 1.823], [10.33, 4.359, 3.706], [8.878, 0.646, 10.597], [11.223, 11.037, 5.219], [9.526, 9.031, 6.675], [10.155, 6.514, 1.749]]}}, "structure_relaxed_by_dft": {"cubic_cell_side_angstrom": 11.346, "positions_angstrom": {"La": [[1.395, 8.807, 2.532], [7.715, 4.998, 11.137], [0.892, 4.317, 1.07], [3.36, 7.238, 6.532], [6.621, 2.401, 8.474], [8.72, 1.814, 5.416], [2.171, 2.949, 5.814], [3.404, 4.099, 9.737], [11.046, 0.921, 2.33], [7.719, 6.141, 5.146]], "O": [[11.211, 6.195, 8.574], [0.862, 10.808, 6.433], [9.33, 7.899, 1.631], [0.365, 10.402, 0.642], [4.345, 1.95, 9.269], [0.998, 4.432, 10.189], [0.199, 10.435, 3.758], [7.693, 9.789, 1.988], [4.77, 8.136, 4.768], [3.399, 7.645, 1.895], [0.965, 10.633, 9.21], [4.907, 5.686, 2.235], [1.86, 4.45, 7.787], [5.013, 10.54, 0.339], [9.389, 10.524, 10.013], [6.149, 6.262, 6.983], [10.062, 1.728, 10.179], [5.821, 4.469, 9.234], [2.583, 0.584, 7.792], [4.276, 3.117, 2.615], [8.755, 0.569, 3.36], [5.968, 4.273, 4.155], [9.699, 5.785, 3.143], [0.458, 8.304, 10.152], [1.504, 7.297, 4.424], [5.134, 0.619, 7.21], [4.474, 3.392, 6.4], [6.392, 0.64, 2.052], [6.59, 6.752, 9.616], [10.823, 8.636, 7.624], [9.056, 7.769, 5.85], [5.994, 1.713, 5.017], [3.372, 1.193, 5.135], [0.53, 4.672, 4.16], [5.162, 10.542, 5.098], [2.488, 5.424, 2.676], [10.857, 3.518, 8.211], [2.794, 5.194, 5.256], [3.705, 0.674, 1.987], [8.529, 3.723, 9.441], [7.1, 9.303, 10.033], [11.035, 1.302, 4.953], [7.142, 3.551, 6.339], [7.283, 7.39, 3.285], [2.539, 9.132, 7.541], [6.927, 7.558, 0.676], [9.304, 7.889, 9.565], [6.671, 3.94, 1.528], [2.946, 9.746, 4.113], [2.845, 2.821, 0.4], [0.392, 6.735, 1.755], [7.447, 1.06, 10.104], [3.216, 5.604, 0.365], [9.801, 10.384, 5.771], [2.553, 9.589, 11.087], [5.038, 9.799, 2.792], [9.837, 5.453, 0.541], [4.736, 8.282, 10.54], [8.366, 9.555, 7.736], [4.079, 6.227, 8.558], [9.374, 3.988, 4.913], [8.963, 1.774, 7.731], [10.441, 3.276, 2.486], [1.689, 2.295, 2.596], [4.252, 10.577, 9.264], [8.91, 0.536, 0.887]], "P": [[3.532, 6.176, 1.725], [4.419, 9.486, 4.201]], "Si": [[0.98, 9.805, 10.614], [5.785, 3.324, 5.5], [10.838, 7.721, 8.984], [5.498, 4.166, 2.573], [3.137, 2.204, 1.866], [7.755, 8.177, 2.007], [4.805, 0.71, 5.585], [0.529, 4.703, 8.671], [9.646, 2.682, 8.885], [6.314, 8.024, 10.588], [1.77, 5.76, 4.164], [7.906, 0.038, 2.112], [4.082, 9.758, 10.634], [4.047, 0.606, 8.462], [5.668, 5.931, 8.471], [1.72, 10.491, 7.75], [8.545, 9.334, 9.324], [5.035, 11.13, 1.816], [10.311, 4.356, 3.682], [8.891, 0.623, 10.585], [11.209, 11.043, 5.223], [9.512, 9.039, 6.674], [10.148, 6.518, 1.72]]}}, "run_times": ["melt and quench on the learned potential PET-MAD-S 1.6 (with VASP's single points, to correct its pressure), 6 runs (101 to 103 atoms): 6,015 to 8,345 s each on 4 vCPUs (AMD EPYC).", "r²SCAN+rVV10 relaxation in VASP, 6 runs (101 to 103 atoms): 482 to 2,238 s each on 16 vCPUs (AMD EPYC, Intel Xeon).", "r²SCAN response to a field in VASP, 4 runs (101 to 103 atoms): 1,667 to 2,395 s each on 16 vCPUs (AMD EPYC).", "r²SCAN response to a field in VASP (again, by damped steps, as the Born charges had missed their sum rule), 3 runs (101 atoms): 2,542 to 3,536 s each on 16 vCPUs (AMD EPYC).", "r²SCAN+rVV10 force constants in VASP, 4 runs (101 to 103 atoms): 726 to 1,061 s each on 16 vCPUs (AMD EPYC, Intel Xeon).", "r²SCAN+rVV10 elastic constants in VASP, with no result, 2 runs: 1,234 to 1,303 s each on 16 vCPUs (AMD EPYC, Intel Xeon).", "HSE06 levels in VASP, 4 runs (101 to 103 atoms): 202 to 651 s each on 16 vCPUs (AMD EPYC, Intel Xeon).", "r²SCAN optical spectrum in VASP, 4 runs (101 to 103 atoms): 839 to 1,966 s each on 16 vCPUs (AMD EPYC).", "r²SCAN+rVV10 elastic constants in VASP, 4 runs (101 to 103 atoms): 1,314 to 1,763 s each on 16 vCPUs (AMD EPYC, Intel Xeon)."]}